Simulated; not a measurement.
{"formula": "BiMnPtO6", "space_group": "P4_2nm", "property": "plasma frequency and Fermi velocity", "method": {"name": "r²SCAN", "program": "The DFT code and BoltzTraP2 26.3.1", "known_error": "In our tests on 28 metals, its plasma frequencies missed the measured ones by 13% in the median and were mostly too high, most of all in the magnets Fe and FeSn, at 1.7 and 2.6 times the measured."}, "notes": ["BoltzTraP2 interpolated the bands from 840 irreducible k-points. The sums over the Fermi surface are at 300 K, without spin–orbit coupling. The plasma frequency is Drude's, unscreened. All electrons are taken to have one mean free path λ, which isn't calculated. Correlations that make electrons heavier are left out.", "These are the figures of the magnetic order that is given, and can change much with that order.", "The remaining notes are on the crystal's structure and ground state.", "Without a U, r²SCAN can turn an insulating oxide or halide with moments into a metal.", "r²SCAN can give a metal moments that are too large, or that the real one lacks, and can choose the wrong order."], "caution": "Some of these results are doubtful; see the notes after them.", "values": {"plasma_frequency_eV": 0.91, "rms_fermi_velocity_1e5_m_per_s": 1.49, "resistivity_times_mean_free_path_1e-16_ohm_m2": 101, "lowest_plasma_frequency_eV": 0.65, "highest_plasma_frequency_eV": 1.02, "resistivity_times_mean_free_path_along_best_axis_1e-16_ohm_m2": 84.7, "resistivity_times_mean_free_path_along_worst_axis_1e-16_ohm_m2": 165}, "structure": {"cell": {"a": 4.69, "c": 9.513}, "sites": [["Bi", "2a", 0, 0, 0], ["Mn", "2a", 0, 0, 0.3315], ["Pt", "2a", 0, 0, 0.6675], ["O", "4c", 0.1768, 0.1768, 0.4935], ["O", "4c", 0.2023, 0.2023, 0.8247], ["O", "4c", 0.1973, 0.1973, 0.1783]], "relaxed_in": "r²SCAN", "starting_structure": "a calculated one from the Alexandria database"}, "ground_state": {"method": "r²SCAN", "program": "dft", "energy_above_hull_meV_per_atom": 140, "magnetic_order": "antiferromagnetic"}, "notes_on_the_results": {"notes": ["The plasma frequency is 1.02 eV in the ab plane and 0.65 along c, with a root mean square of 0.91. On their own k-mesh, these sums have 0.17 states per eV and atom at the Fermi level.", "The resistivity times λ is 84.7 × 10⁻¹⁶ Ω m² in the ab plane and 165 along c, with a harmonic mean of 101.", "In this method it has few carriers, whose number rests on a slight overlap of the bands, so these figures are only rough."]}, "run_times": {"this_property": ["r²SCAN single point with band energies, 11 runs (36 atoms, 243 k-points, spin-polarised): from 48 s (bands at 27 k-points) to 14 min (bands at 320 k-points) on 16 vCPUs, summing to 56 min.", "BoltzTraP2, band interpolation and Boltzmann transport, 5 runs (36 atoms, 8 bands): from 4 s (27 irreducible k-points) to 11 s (840 irreducible k-points) on 4 vCPUs (AMD EPYC), summing to 28 s.", "Together these used 15 vCPU-hours."]}}